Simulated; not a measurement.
{"material": "amorphous Si₆₇P₂₈K₅ oxide", "family": "silicate glasses and oxynitrides", "design": {"base": "Si", "second": "P", "second_percent": 28, "third": "K", "third_percent": 5, "fourth": null, "fourth_percent": 0, "nitrogen": 0}, "nominal_atomic_percent": {"K": 1.63, "O": 67.37, "P": 9.14, "Si": 21.86}, "method": "One cell of this glass, which learned potentials quenched from the melt and DFT then relaxed. One cell's values scatter about the glass's. Springs kept the hot anions from pairing. So fast a quench leaves more disorder than a real glass has, and the composition may really crystallise or unmix. VASP then calculated the cells in r²SCAN+rVV10 at one k-point, without spin. A cell counts as relaxed if no force is over 0.15 eV/Å. A learned potential proposes how the ions follow a strain or a field, and directions in which it slides are pinned. That can leave one cell's modulus a fifth too high. The moduli are Voigt's averages, an upper bound. Neighbours are counted within 1.32 times the cation's usual distance to its three nearest anions, and their means are over the cations. The mean bond length averages each kind of bond's median. The formation energy is from the elements' crystals and molecules, whose runs had their own cutoff and k-meshes, with no correction. The electrons' responses are plain r²SCAN's. The spectrum is of independent electrons on a finer mesh, with the empty bands raised by HSE06's shift. Tauc's line is fitted where α is 30,000 to 200,000 per cm, and no gap is given where it ends well below the cells' lowest transitions. The index is at 633 nm, from ε∞ in a finite field, with that spectrum's dispersion.", "check_against_measurements": {"summary": "Against measurements on dense films and bulk glasses of oxides and oxynitrides, this method's mean error, and its root-mean-square error in a change, were: density 1% low and 5% (45 cases); Young's modulus 18% low and 21% (29 cases); index 1% high and 3% (34 cases); dielectric constant κ 3% low and 37% (76 cases); Tauc gap 13% low and 23% (31 cases, and 1 with no value). Over amorphous materials of all sorts, they were 1% high and 2% for 50 bond lengths, and 1% high and 13% for 53 coordination numbers. No formation energy or thermal conductivity was compared.", "properties": {"density": {"bar": "met", "least_change_taken_as_resolved": "12%"}, "Young's modulus": {"bar": "missed, with an error in a change of 21% (23% among films), against a bar of 11% and 64% for predicting no change", "least_change_taken_as_resolved": "26%"}, "refractive index": {"bar": "missed, with an error in a change of 4.1% among films, against a bar of 3.5% and 19% for predicting no change", "least_change_taken_as_resolved": "7%"}, "dielectric constant κ": {"bar": "missed, with an error in a change of 37% (45% among films), against a bar of 15% and 90% for predicting no change", "least_change_taken_as_resolved": "57%"}, "Tauc gap": {"bar": "missed, with an error in a change of 23%, against a bar of 9% and 39% for predicting no change", "least_change_taken_as_resolved": "26%"}, "mean bond length": {"bar": "missed, with an error in a change of 2.7% among films, against a bar of 2% and 22% for predicting no change", "least_change_taken_as_resolved": "4%"}, "mean coordination number": {"bar": "missed, with an error in a change of 13% (15% among films), against a bar of 10% and 69% for predicting no change", "least_change_taken_as_resolved": "17%"}}}, "atoms_in_the_cell": {"K": 1, "O": 65, "P": 9, "Si": 21}, "density_g_per_cm3": 2.556, "youngs_modulus_gpa": 78.37, "mean_coordination": 4.161, "mean_bond_length_angstrom": 1.671, "formation_energy_ev_per_atom": -2.737, "static_dielectric_constant": 4.971, "refractive_index": 1.53, "tauc_gap_ev": 7.508, "bulk_modulus_gpa": 55.195, "shear_modulus_gpa": 31.016, "electronic_dielectric_constant": 2.316, "hse06_gap_between_levels_at_gamma_ev": 5.582, "failures": [], "structure_from_the_learned_potential": {"cubic_cell_side_angstrom": 10.817, "positions_angstrom": {"K": [[9.085, 2.562, 10.558]], "O": [[0.333, 10.804, 2.499], [5.256, 6.554, 7.831], [5.128, 0.089, 1.335], [6.314, 0.221, 6.158], [0.781, 3.981, 5.828], [5.303, 0.166, 8.728], [4.962, 9.286, 3.947], [4.943, 4.632, 3.746], [10.377, 2.189, 6.945], [10.538, 4.394, 3.04], [7.6, 4.897, 3.519], [6.159, 5.491, 5.795], [9.15, 3.697, 5.158], [4.111, 6.607, 10.415], [1.037, 4.774, 0.859], [6.991, 9.29, 2.385], [0.893, 7.671, 5.045], [7.79, 6.488, 7.396], [6.668, 1.665, 3.937], [6.362, 4.465, 8.064], [6.281, 7.061, 3.735], [9.6, 6.455, 4.142], [9.423, 7.275, 9.085], [7.005, 2.173, 8.876], [2.694, 0.309, 9.034], [2.393, 5.929, 5.988], [0.55, 7.524, 7.597], [7.349, 9.024, 5.111], [4.236, 1.903, 10.411], [1.332, 8.937, 9.557], [4.211, 7.746, 2.163], [5.153, 8.614, 9.384], [7.654, 7.177, 0.084], [8.64, 3.635, 7.648], [2.382, 3.543, 2.904], [3.219, 3.664, 5.967], [2.223, 1.3, 6.334], [4.484, 1.783, 5.286], [8.937, 0.464, 3.791], [7.61, 0.86, 1.553], [7.024, 10.008, 10.517], [4.622, 2.633, 2.057], [6.71, 2.768, 6.356], [0.233, 0.126, 5.259], [2.005, 7.168, 1.106], [0.503, 2.376, 1.53], [8.897, 10.801, 6.589], [3.356, 7.613, 4.598], [3.873, 5.163, 1.525], [7.184, 9.334, 7.871], [1.863, 5.953, 3.45], [2.031, 4.49, 8.046], [9.507, 7.877, 6.217], [4.11, 2.206, 7.757], [2.539, 9.477, 3.091], [10.136, 5.36, 7.093], [9.022, 5.059, 10.256], [2.95, 7.574, 8.272], [10.152, 6.955, 0.63], [2.666, 0.889, 1.449], [0.254, 10.754, 8.024], [0.618, 0.365, 10.679], [9.952, 8.933, 3.954], [8.674, 2.856, 2.668], [1.216, 6.429, 9.684]], "P": [[7.233, 3.128, 7.795], [3.406, 2.137, 6.355], [10.112, 7.651, 4.798], [1.473, 7.613, 8.763], [6.482, 5.802, 7.261], [3.68, 8.629, 3.363], [8.897, 6.533, 10.446], [1.995, 4.488, 6.592], [2.067, 6.707, 4.67]], "Si": [[7.52, 10.001, 6.424], [3.931, 3.993, 2.62], [0.799, 6.305, 0.459], [1.21, 10.574, 9.292], [0.938, 3.82, 2.168], [6.246, 9.752, 9.125], [4.396, 7.295, 9.014], [6.266, 5.504, 4.134], [7.978, 1.474, 3.001], [4.165, 1.384, 1.134], [6.091, 1.599, 5.42], [9.659, 6.816, 7.541], [1.065, 0.871, 1.363], [4.082, 1.138, 9.008], [6.492, 8.651, 3.788], [9.992, 3.773, 6.544], [9.05, 4.144, 3.625], [3.537, 6.661, 1.11], [10.36, 10.529, 3.871], [10.413, 0.615, 6.689], [6.67, 10.395, 1.225]]}}, "structure_relaxed_by_dft": {"cubic_cell_side_angstrom": 10.816, "positions_angstrom": {"K": [[9.078, 2.6, 10.564]], "O": [[0.331, 10.788, 2.487], [5.268, 6.545, 7.858], [5.138, 0.093, 1.333], [6.323, 0.216, 6.146], [0.786, 3.989, 5.832], [5.319, 0.17, 8.72], [4.964, 9.292, 3.967], [4.932, 4.625, 3.76], [10.389, 2.18, 6.929], [10.539, 4.392, 3.041], [7.593, 4.9, 3.532], [6.141, 5.503, 5.801], [9.149, 3.694, 5.158], [4.097, 6.638, 10.437], [1.022, 4.775, 0.859], [6.985, 9.282, 2.383], [0.885, 7.653, 5.044], [7.786, 6.478, 7.39], [6.671, 1.666, 3.927], [6.373, 4.456, 8.054], [6.258, 7.059, 3.733], [9.592, 6.446, 4.149], [9.413, 7.294, 9.078], [7.009, 2.166, 8.865], [2.708, 0.288, 9.029], [2.395, 5.925, 5.986], [0.551, 7.512, 7.594], [7.354, 9.013, 5.108], [4.236, 1.905, 10.404], [1.342, 8.921, 9.544], [4.176, 7.777, 2.188], [5.143, 8.624, 9.371], [7.638, 7.196, 0.067], [8.646, 3.62, 7.648], [2.377, 3.548, 2.906], [3.218, 3.663, 5.972], [2.225, 1.3, 6.321], [4.49, 1.795, 5.287], [8.948, 0.469, 3.796], [7.627, 0.851, 1.551], [7.032, 9.998, 10.513], [4.617, 2.641, 2.049], [6.722, 2.764, 6.351], [0.246, 0.102, 5.254], [1.977, 7.179, 1.118], [0.507, 2.368, 1.524], [8.908, 10.79, 6.587], [3.35, 7.629, 4.621], [3.867, 5.184, 1.543], [7.19, 9.324, 7.865], [1.888, 5.959, 3.451], [2.04, 4.499, 8.045], [9.504, 7.876, 6.211], [4.108, 2.197, 7.748], [2.539, 9.525, 3.157], [10.132, 5.355, 7.098], [8.988, 5.082, 10.217], [2.948, 7.547, 8.267], [10.129, 6.949, 0.617], [2.671, 0.879, 1.442], [0.269, 10.746, 8.016], [0.624, 0.349, 10.672], [9.95, 8.921, 3.955], [8.671, 2.865, 2.666], [1.212, 6.426, 9.685]], "P": [[7.239, 3.121, 7.788], [3.407, 2.135, 6.349], [10.109, 7.643, 4.796], [1.475, 7.598, 8.755], [6.477, 5.798, 7.263], [3.669, 8.656, 3.398], [8.877, 6.552, 10.43], [2.001, 4.49, 6.592], [2.073, 6.709, 4.675]], "Si": [[7.528, 9.994, 6.421], [3.926, 3.997, 2.622], [0.783, 6.307, 0.458], [1.222, 10.559, 9.286], [0.935, 3.814, 2.165], [6.253, 9.747, 9.119], [4.392, 7.296, 9.024], [6.252, 5.503, 4.139], [7.987, 1.475, 2.998], [4.168, 1.384, 1.129], [6.096, 1.596, 5.412], [9.649, 6.814, 7.538], [1.069, 0.859, 1.356], [4.089, 1.13, 9.003], [6.488, 8.647, 3.788], [9.994, 3.767, 6.544], [9.049, 4.155, 3.629], [3.518, 6.683, 1.133], [10.365, 10.517, 3.863], [10.428, 0.603, 6.682], [6.679, 10.39, 1.221]]}}, "run_times": ["melt and quench on the learned potential PET-MAD-S 1.6 (with VASP's single points, to correct its pressure), 6 runs (96 to 104 atoms): 4,687 to 5,685 s each on 4 vCPUs (AMD EPYC).", "r²SCAN+rVV10 relaxation in VASP, 6 runs (96 to 104 atoms): 238 to 661 s each on 16 vCPUs (AMD EPYC, Intel Xeon).", "r²SCAN response to a field in VASP, 4 runs (96 to 104 atoms): 1,009 to 2,187 s each on 16 vCPUs (AMD EPYC, Intel Xeon).", "r²SCAN response to a field in VASP (again, by damped steps, as the Born charges had missed their sum rule), 2 runs (96 to 99 atoms): 2,075 to 3,168 s each on 16 vCPUs (AMD EPYC).", "r²SCAN+rVV10 force constants in VASP, 4 runs (96 to 104 atoms): 474 to 941 s each on 16 vCPUs (AMD EPYC, Intel Xeon).", "r²SCAN+rVV10 elastic constants in VASP, 6 runs (96 to 104 atoms): 637 to 1,464 s each on 16 vCPUs (AMD EPYC, Intel Xeon).", "HSE06 levels in VASP, 4 runs (96 to 104 atoms): 86 to 222 s each on 16 vCPUs (AMD EPYC).", "r²SCAN optical spectrum in VASP, 4 runs (96 to 104 atoms): 399 to 569 s each on 16 vCPUs (AMD EPYC, Intel Xeon)."]}